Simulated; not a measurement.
{"formula": "La2Mn2C3", "space_group": "C2/m", "property": "Bader charges", "method": {"name": "r²SCAN, with Bader's analysis of the density", "program": "our DFT code", "known_error": "In our tests on over 100 crystals, our DFT code's and VASP's mean charges of an element differed by 0.01 e in the median, and by about 0.3 e at most, in perchlorates, where our DFT code's match a calculation with all the electrons."}, "notes": ["A Bader charge is not an oxidation state: in a salt it's usually smaller, and in an alloy it also counts how the atoms share the space.", "Our own script averages the atoms' charges, and gives any maximum of the density on a bond between two like atoms of a non-metal or metalloid to those atoms.", "Electrons between the atoms, as in an electride, count as an atom's unless the density has a maximum there.", "The remaining notes are on the crystal's structure and ground state.", "r²SCAN can give a metal moments that are too large, or that the real one lacks, and can choose the wrong order."], "caution": "The crystal's structure or ground state is in some doubt; see the notes after the results.", "structure": {"cell": {"a": 11.596, "b": 3.527, "c": 6.593, "beta": 130.59}, "sites": [["La", "4i", 0.431, 0, 0.1924], ["Mn", "4i", 0.1993, 0, 0.3193], ["C", "2a", 0, 0, 0], ["C", "4i", 0.2062, 0, 0.6313]], "relaxed_in": "r²SCAN", "starting_structure": "a guess, made by putting other elements into a known structure and scaling its cell"}, "values": {"mean_charges_e": {"La": 1.49, "Mn": 0.83, "C": -1.55}, "mean_basin_volumes_Å3": {"La": 20.4, "Mn": 10.1, "C": 13.8}}, "ground_state": {"method": "r²SCAN", "program": "our DFT code", "energy_above_hull_meV_per_atom": 91, "magnetic_order": "antiferromagnetic"}, "notes_on_the_results": {"notes": ["The remaining notes are on the crystal's structure and ground state.", "The crystal's relaxation moved far from the starting structure.", "Another structure of this formula, one from Alexandria in space group C2/m too but with its atoms arranged differently, lies 7 meV per atom below the crystal."]}, "run_times": {"this_property": ["Our DFT code, r²SCAN single point with Bader charges (7 atoms, 980 k-points, spin-polarised): 57 s on 16 vCPUs (AMD EPYC)."]}}